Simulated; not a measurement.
{"formula": "Y6TiBi2", "space_group": "P-62m", "property": "Bader charges", "method": {"name": "r²SCAN+rVV10, with Bader's analysis of the density", "program": "our DFT code", "known_error": "In our tests on over 100 crystals, our DFT code's and VASP's mean charges of an element differed by 0.01 e in the median, and by about 0.3 e at most, in perchlorates, where our DFT code's match a calculation with all the electrons."}, "notes": ["Sites are numbered by element in the order of the structure's list, and are given only where an element's atoms differ by 0.05 e or more.", "A Bader charge is not an oxidation state: in a salt it's usually smaller, and in an alloy it also counts how the atoms share the space.", "Our own script averages the atoms' charges, and gives any maximum of the density on a bond between two like atoms of a non-metal or metalloid to those atoms.", "Electrons between the atoms, as in an electride, count as an atom's unless the density has a maximum there.", "The values leave out spin–orbit coupling.", "The remaining notes are on the crystal's structure and ground state.", "r²SCAN+rVV10 can give a metal moments that are too large, or that the real one lacks, and can choose the wrong order."], "values": {"mean_charges_e": {"Y": 1.13, "Ti": -2.67, "Bi": -2.07}, "charges_of_unlike_sites_e": {"Y1": 1.27, "Y2": 1.0}, "mean_basin_volumes_Å3": {"Y": 21.8, "Ti": 43.5, "Bi": 45.1}}, "structure": {"cell": {"a": 8.411, "c": 4.32}, "sites": [["Y", "3f", 0.4009, 0, 0], ["Y", "3g", 0.751, 0, 0.5], ["Ti", "1a", 0, 0, 0], ["Bi", "2d", "1/3", "2/3", 0.5]], "relaxed_in": "r²SCAN+rVV10", "starting_structure": "a calculated one from the Alexandria database"}, "ground_state": {"method": "r²SCAN+rVV10", "program": "our DFT code", "energy_above_hull_meV_per_atom": 42, "magnetic_order": "ferromagnetic"}, "run_times": {"this_property": ["Our DFT code, r²SCAN+rVV10 single point with Bader charges (9 atoms, 432 k-points, spin-polarised): 67 s on 16 vCPUs (AMD EPYC)."]}}